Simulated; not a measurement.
{"formula": "MgNi6Ga5", "space_group": "Cmmm", "property": "vacancy", "of": {"defect": "Mg vacancy", "ends_as": "Ni on Mg's site beside a vacancy of Ni", "charge": 0}, "method": {"name": "r²SCAN supercell, relaxed in a fixed cell", "program": "dft", "known_error": "In 25 pure metals the vacancy's energy was 0.3 eV from the measured one on average and up to 1.1 eV off; no alloy or metallic compound was checked, and of magnetic compounds only two oxides, whose O vacancies were 0.3 and 0.9 eV too high."}, "notes": ["It is in a supercell of 72 atoms that repeats every 10.4 Å.", "In the compound the chemical potential of Mg is at most its element's, and wherever it is lower, the vacancy costs less by as much."], "values": {"formation_energy_with_its_atom_put_in_its_element_eV": 0.88, "the_same_with_no_atom_moved_eV": 1.77, "element_as": "hcp Mg (space group P6_3/mmc)", "change_of_net_moment_muB": 0.0}, "structure": {"cell": {"a": 4.099, "b": 12.348, "c": 5.761}, "sites": [["Mg", "2a", 0, 0, 0], ["Ni", "4l", 0, 0.5, 0.2659], ["Ni", "8n", 0, 0.1748, 0.253], ["Ga", "2d", 0, 0, 0.5], ["Ga", "4i", 0, 0.3393, 0], ["Ga", "4j", 0, 0.3356, 0.5]], "relaxed_in": "r²SCAN", "starting_structure": "a calculated one from the Alexandria database"}, "ground_state": {"method": "r²SCAN", "program": "dft", "energy_above_hull_meV_per_atom": 26, "magnetic_order": "none"}, "notes_on_the_results": {"notes": ["Relaxing moves the nearest atoms: 8 Ni by between 2.35 Å inwards and 0.03 Å outwards; 6 Ga by between 0.18 Å inwards and 0.02 Å outwards. One Ni atom moves into the empty site and leaves its own, so the defect is an antisite beside a vacancy of Ni. The distances that shorten by 0.4 Å or more, to under 3.6 Å, are 3 Ni–Ni from 3.01 to 2.53 Å, 1 Ni–Ni from 4.10 to 2.52 Å, 1 Ni–Ni from 5.12 to 2.53 Å, 2 Ni–Ni from 4.22 to 2.57 Å, 1 Ga–Ni from 4.87 to 2.91 Å and 2 Ga–Ni from 4.80 to 3.01 Å.", "A learned potential (PET-OMat) gave DFT its first guess. It also pushed the atoms around this vacancy to look for other minima, and the lowest that it reached in that way led DFT to the form that counts. Such a search can miss a still lower one. Also relaxed: the same site from its first guess, 0.67 eV higher (its largest move is Ni's 0.17 Å). That comparison is only on the relaxation's coarser k-points."]}, "run_times": {"this_property": ["The learned potential PET-OMat, relaxations of a supercell with a vacancy (71 atoms, 1 defect position): 36 s on 16 vCPUs (Intel Xeon).", "r²SCAN relaxation in a fixed cell, 3 runs (3×3×3 k-mesh): from 29 s to 78 s (both of those: 71 atoms, 4 steps) on 16 vCPUs (AMD EPYC), summing to 3.1 min.", "r²SCAN single point, 7 runs: from 19 s (12 atoms, 1,152 k-points) to 4.6 min (71 atoms, 192 k-points) on 16 vCPUs, summing to 13 min.", "r²SCAN single point (12 atoms, 162 k-points): 9 s on 4 vCPUs (AMD EPYC).", "Together these used 4.5 vCPU-hours.", "Its runs, timed or not, include those on the perfect crystal, but not any shared ones behind its element's energy."]}}